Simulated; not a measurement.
{"formula": "In3AlAs4", "space_group": "P-43m", "property": "point defect", "of": {"defect": "Cr on In's site"}, "method": {"name": "r²SCAN+rVV10 supercell at one k-point, searched from several starting structures in PBEsol, corrected for its size, and set against HSE06's band edges, with the energies of the states that are stable or nearly so from a larger supercell of 96 atoms", "program": "VASP 6.6.1, with our DFT code for the band edges and the permittivity, and pydefect 0.10.1 for the correction", "known_error": "Twenty-nine levels of Ti to Cu, nearly all in tetrahedral semiconductors, were 0.2 eV from measured ones on average, but both in gaps of over 3.5 eV were 0.8 too high; formation energies were 0.5 eV off for Schottky and Frenkel pairs, nearly all in halides, and a like calculation of neutral oxygen vacancies was 0.8 eV off; those tests had no larger supercell."}, "notes": ["Charges from +3 to −3 were calculated, in a supercell of 48 atoms whose images lie 10.3 Å apart. There, at one mean-value k-point, away from Γ, VASP relaxed 37 defect structures with PBEsol, and then, with r²SCAN+rVV10, the best at each charge that the defect held. A relaxation stops, often at its first step in the second functional, once it is predicted to gain under 4 meV more in the first or 8 meV in the second, and that gain is counted. One that runs out of steps may have up to 50 meV left. The size correction (after Kumagai and Oba) uses a static permittivity of 13.6.", "Where Cr has a partly filled d or f shell, its levels are less sure, since r²SCAN misplaces such a shell."], "caution": "Some of these results are doubtful; see the notes after them.", "structure": {"cell": {"a": 5.972}, "sites": [["In", "3c", 0, 0.5, 0.5], ["Al", "1a", 0, 0, 0], ["As", "4e", 0.2391, 0.2391, 0.2391]], "relaxed_in": "r²SCAN+rVV10", "starting_structure": "an ordered model of a disordered alloy, made by putting other elements into a structure from the Materials Project or the Crystallography Open Database and relaxing it with the learned potential PET-OMat"}, "values": {"host_band_gap_eV": 1.03, "stable_charges": [1, 0, -1], "transition_levels": [{"charges": "+1/0", "above_valence_band_eV": 0.31, "below_conduction_band_eV": 0.73}, {"charges": "0/-1", "above_valence_band_eV": 0.73, "below_conduction_band_eV": 0.3}], "formation_energy_with_fermi_level_at_valence_band_top_eV": {"+2": 2.0, "+1": 1.16, "0": 1.46, "-1": 2.19, "-2": 3.92}, "formation_energy_with_fermi_level_in_mid_gap_eV": 1.46, "growth_for_these_energies": {"favours_the_defect": "most", "chemical_potentials_from_elements_at_0_K_eV": {"Cr": -0.1, "In": 0.0}, "in_equilibrium_with": ["the phases into which the crystal would decompose, in its place", "solid InAlAs₂ from Alexandria", "solid CrAs from the Materials Project"]}, "unpaired_electrons": {"+1": 2, "0": 3, "-1": 4}, "capture_of_a_carrier": {"charge_before": 1, "captures": "electron", "zero_phonon_line_eV": 0.73, "relaxation_energy_eV": 0.2, "mean_phonon_energy_meV": 23, "huang_rhys_factor": 8.8, "classical_barrier_to_nonradiative_capture_eV": 0.34, "emission_peak_if_radiative_eV": 0.52, "emission_width_at_300_K_eV": 0.25}}, "ground_state": {"method": "r²SCAN+rVV10", "program": "our DFT code", "energy_above_hull_meV_per_atom": 8, "magnetic_order": "none"}, "notes_on_the_results": {"notes": ["Aligned by the mean electrostatic potential, HSE06's valence-band top lies 0.16 eV below r²SCAN+rVV10's, and its conduction-band bottom 0.13 eV above r²SCAN+rVV10's, whose gap is 0.74 eV with the supercell's settings. Unless it is said below, a deep level stays put while those edges move, so its depth changes by that edge's shift.", "With r²SCAN+rVV10, VASP also relaxed the states that are stable or nearly so in a larger supercell, of 96 atoms whose images lie 14.6 Å apart, and corrected them likewise. That changed their energies by −0.19 eV at +1, −0.08 eV at 0 and −0.10 eV at −1. The results include those changes, while the structures, the relaxation that follows a capture and any other state's energy are the first cell's. Counting from the valence-band top, the first cell alone gave (+1/0) at 0.20 eV; (0/−1) at 0.75 eV. A still larger cell might move (+1/0) by up to as much again, either way.", "At a charge of +1, with two unpaired electrons and 81% of the atoms' spin on one Cr, it has 4 As at 2.43 Å, where In had 4 As at 2.63 Å. At a charge of 0, with three unpaired electrons and 88% of the atoms' spin on one Cr, it has 4 As at 2.47 Å, where In had 4 As at 2.63 Å. At a charge of −1, with four unpaired electrons and 92% of the atoms' spin on one Cr, it has 4 As at 2.51 Å, where In had 4 As at 2.63 Å.", "These energies put the crystal 8 meV per atom above its competing phases of other formulas, which is within the functional's error, so it is taken as level with them, which narrows the chemical potentials' range or fixes them.", "At a charge of +1 the defect can capture an electron from the conduction-band bottom, which frees 0.73 eV. The atoms then move, by 3.2 amu^½ Å in mass-weighted distance, and give 0.20 eV to phonons, so the emission peaks at 0.52 eV. Of that relaxation, 0.03 eV is the correction for the cell's size, mostly for the ions' polarisation beyond it. The motion and its forces are only those within the cell. By the forces that set off that motion, the phonons' mean energy is 23 meV, and so the Huang–Rhys factor is 8.8. That makes the band 0.16 eV wide at half its height in the cold, and 0.25 eV at 300 K. The two states' parabolas cross 0.34 eV up, which is the classical barrier to capture without light. Any error in HSE06's gap passes into these energies. Stiff modes rule the phonons' mean energy, so the Huang–Rhys factor is a lower bound. This isn't the light of a transition within Cr's own d or f shells, which wasn't calculated. In our tests in GaN, this method's emission peaks were 0.15 to 0.9 eV too low.", "With the Fermi level at the valence-band top, the formation energy is 3.31 eV at a charge of +3 and 8.71 eV at −3. By these runs those charges are never stable, and in a larger cell the defect may not keep them.", "At a charge of +2, where it isn't stable, the last carriers may be the band's own, which only so small a cell holds near the defect. Only the nearest neighbours are listed, so longer bonds may be left out.", "The remaining notes are on the crystal's structure and ground state.", "At its size, the gap in r²SCAN+rVV10 is typically 20 to 40% too narrow, by our tests, and can be under half the real one."]}, "run_times": {"this_property": ["Our DFT code, r²SCAN single point, 2 runs (8 atoms): 5 s (54 k-points) and 7 s (256 k-points) on 4 vCPUs (AMD EPYC).", "Our DFT code, r²SCAN single point with band energies, 3 runs (8 atoms): from 3 s (5×5×5 k-mesh, bands at 4 k-points) to 12 s (108 k-points, bands at 51 k-points) on 4 vCPUs (AMD EPYC), summing to 20 s.", "Our DFT code, HSE06 single point (8 atoms, 5×5×5 k-mesh): 27 s on 16 vCPUs (AMD EPYC).", "Our DFT code, r²SCAN DFPT Γ-point phonons, permittivity and Born charges with their ground state (8 atoms, 256 k-points, 256-point k-mesh for the density and further k-points of its own for the field's response): 51 s on 16 vCPUs (AMD EPYC).", "pydefect, finite-size charge corrections, 42 runs: 1 to 2 s each on 4 vCPUs (AMD EPYC), summing to 82 s.", "Its runs, timed or not, include those on the perfect crystal, and any on an element, but not those behind its hull of competing phases."]}}